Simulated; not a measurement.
{"formula": "Y2GaSn", "space_group": "P2_1/m", "property": "Mössbauer parameters", "of": {"nucleus": "119Sn"}, "method": {"name": "r²SCAN", "program": "dft", "known_error": "In our tests its isomer shifts missed 27 measured ones by 0.12 mm/s on average, and its splittings were typically a quarter off, and too large for tin(II)."}, "notes": ["The parameters are for atoms at rest. Velocities are for the γ ray of 23.87 keV. The splitting has the sign of eQVzz, for the excited level's tabulated quadrupole moment Q of −132 mb (Stone, IAEA, INDC(NDS)-0833, 2021).", "The isomer shift is against CaSnO₃ or SnO₂, from the density at the nucleus by a straight line that is fitted to the measured shifts of 27 sites. How well it ranks similar crystals hasn't been tested.", "Spin–orbit coupling is left out, which can move the gradients at and beside Sn. In our tests it moved some heavy elements' by next to nothing, and Bi's in Bi₂Se₃ by over half."], "structure": {"cell": {"a": 5.996, "b": 4.134, "c": 8.7, "beta": 107.64}, "sites": [["Y", "2e", 0.1977, 0.25, 0.4256], ["Y", "2e", 0.7186, 0.25, 0.9363], ["Ga", "2e", 0.1216, 0.25, 0.7923], ["Sn", "2e", 0.6268, 0.25, 0.2891]], "relaxed_in": "r²SCAN", "starting_structure": "a calculated one from the Open Quantum Materials Database"}, "values": {"sites": {"Sn": {"isomer_shift_mm_per_s": 1.79, "quadrupole_splitting_mm_per_s": 0.78, "Vzz_1e21_V_per_m2": -8.92, "asymmetry": 0.54, "Vzz_axis": "at 89° to its shortest bond (to Ga)"}}}, "ground_state": {"method": "r²SCAN", "program": "dft", "energy_above_hull_meV_per_atom": 8, "magnetic_order": "none"}, "notes_on_the_results": {"notes": ["By Löwdin's projections, Sn's valence shell holds 1.27 s and 3.08 p electrons, of which the p orbital along the axis of Vzz holds 1.13 electrons, and the two across it 0.98 each on average. These counts move charge from anions to cations, so they compare only between sites with like neighbours, and to about 0.03 electron. In our tests an imbalance of under 0.2 electron followed the gradient poorly. In a few test crystals an s electron was worth about +3.6 mm/s of shift, and a p electron −0.4."]}, "run_times": {"this_property": ["r²SCAN single point with electric field gradients, 2 runs (8 atoms): 14 s (968 k-points) and 27 s (1,936 k-points) on 16 vCPUs (AMD EPYC).", "r²SCAN single point (8 atoms, 420 k-points): 14 s on 16 vCPUs (AMD EPYC).", "Together these used 15 vCPU-minutes."]}}